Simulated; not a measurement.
{"formula": "C8H12Cl2CuN6", "space_group": "P2_1/c", "property": "Bader charges", "method": {"name": "r²SCAN+rVV10, with Bader's analysis of the density", "program": "our DFT code", "known_error": "In our tests on over 100 crystals, our DFT code's and VASP's mean charges of an element differed by 0.01 e in the median, and by about 0.3 e at most, in perchlorates, where our DFT code's match a calculation with all the electrons."}, "notes": ["Sites are numbered by element in the order of the structure's list, and are given only where an element's atoms differ by 0.05 e or more.", "A Bader charge is not an oxidation state: in a salt it's usually smaller, and in an alloy it also counts how the atoms share the space.", "Our own script averages the atoms' charges, and gives any maximum of the density on a bond between two like atoms of a non-metal or metalloid to those atoms.", "The remaining notes are on the crystal's structure and ground state.", "r²SCAN binds monovalent Cu in halides too weakly against divalent Cu and the metal, by 0.3 to 0.5 eV for each Cu atom in our tests against measurement. So it makes the real CuCl, CuBr and CuI unstable, and halides with less Cu too stable.", "Without a U, the gap in r²SCAN+rVV10 of a compound with moments on an open d shell can be several times too narrow.", "r²SCAN+rVV10 can choose the wrong magnetic order, or give one to a crystal that really has none."], "caution": "The crystal's structure or ground state is in some doubt; see the notes after the results.", "values": {"mean_charges_e": {"Cu": 1.1, "C": 0.63, "N": -0.98, "H": 0.09, "Cl": -0.67}, "charges_of_unlike_sites_e": {"C1": 1.08, "C2": 1.07, "C3": 0.34, "C4": 0.02, "N1": -1.29, "N2": -0.74, "N3": -0.9, "H1": 0.16, "H2": 0.18, "H3": 0.04, "H4": 0.01, "H5": 0.09, "H6": 0.07}, "mean_basin_volumes_Å3": {"Cu": 11.0, "C": 8.4, "N": 12.9, "H": 5.8, "Cl": 30.0}}, "structure": {"cell": {"a": 7.528, "b": 9.322, "c": 8.795, "beta": 97.04}, "sites": [["Cu", "2a", 0, 0, 0], ["C", "4e", 0.0138, 0.2246, 0.3194], ["C", "4e", 0.2736, 0.1995, 0.901], ["C", "4e", 0.4498, 0.0999, 0.3043], ["C", "4e", 0.4849, 0.524, 0.9166], ["N", "4e", 0.1012, 0.1668, 0.9], ["N", "4e", 0.122, 0.128, 0.2716], ["N", "4e", 0.2872, 0.1784, 0.3251], ["H", "4e", 0.1294, 0.719, 0.2061], ["H", "4e", 0.3873, 0.138, 0.9512], ["H", "4e", 0.3744, 0.6009, 0.8988], ["H", "4e", 0.3956, 0.079, 0.6137], ["H", "4e", 0.4343, 0.0598, 0.1873], ["H", "4e", 0.4416, 0.6781, 0.1809], ["Cl", "4e", 0.2652, 0.6237, 0.4925]], "relaxed_in": "r²SCAN+rVV10", "starting_structure": "a measured one from the Crystallography Open Database"}, "ground_state": {"method": "r²SCAN+rVV10", "program": "our DFT code", "energy_above_hull_meV_per_atom": 230, "magnetic_order": "ferromagnetic", "kind_of_order_is_decided_in_this_method": false}, "notes_on_the_results": {"notes": ["The basins leave out 7% of the cell, where the density is under 0.001 electrons per bohr³.", "The remaining notes are on the crystal's structure and ground state.", "The magnetic order is undecided, since the lowest states are too close to rank with confidence.", "The gap depends on the order: in r²SCAN+rVV10 and on the same k-points, another state, with opposed spins and no net moment, has a gap that is 0.07 eV wider."]}, "run_times": {"this_property": ["Our DFT code, r²SCAN+rVV10 single point with Bader charges (58 atoms, 72 k-points, spin-polarised): 88 s on 16 vCPUs (AMD EPYC)."]}}